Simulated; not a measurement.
{"formula": "NiPtAg2", "space_group": "P4mm", "property": "orbital make-up of the electronic states", "method": {"name": "r²SCAN, with Löwdin's projections of the states", "program": "our DFT code", "known_error": "In our tests on 61 crystals, our DFT code and VASP agreed within 0.05 eV on a centre and 1 point on a share nine times in ten, but another choice of orbitals often changes a share by 10 to 60% of itself, and typically moves a centre by 0.1 eV, or by 0.3 for an early metal's d and 0.7 for a metal's p."}, "notes": ["Our DFT code projects the states on free atoms' orbitals, made orthogonal by Löwdin's method, and our own script averages over energy, so counts and shares are approximate.", "A shell's centre is the mean energy of the middle 80% of its filled states, over all its element's atoms, and its marks are the means around their 10% and 90% points. Its count includes its share of the bonds, so a formally empty shell has one too.", "Energies are from the Fermi level, and states are counted down to −12 eV. A shell may have gaps between its marks, so its centre is a mean and needn't be a level. Weight in a distant band can pull a mark far out, and the centre too.", "Densities of states are of both spins, and are converged to about 5%, except beside narrow peaks and in dips. Those at the Fermi level are averaged over about 0.1 eV, so beside a steep edge they take in its tail.", "The rest of the states lies in shells that aren't named, such as most elements' outer s, or in no orbital, as between the atoms. Most metals' empty p shells aren't projected on, so their neighbours' counts and shares take in part of that weight.", "These states are calculated without spin–orbit coupling, which would split Pt 5d.", "The remaining notes are on the crystal's structure and ground state.", "r²SCAN can give a metal moments that are too large, or that the real one lacks, and can choose the wrong order."], "caution": "The crystal's structure or ground state is in some doubt; see the notes after the results.", "structure": {"cell": {"a": 2.792, "c": 7.749}, "sites": [["Ni", "1a", 0, 0, 0], ["Pt", "1b", 0.5, 0.5, 0.2097], ["Ag", "1a", 0, 0, 0.4821], ["Ag", "1b", 0.5, 0.5, 0.7604]], "relaxed_in": "r²SCAN", "starting_structure": "a calculated one from the Alexandria database"}, "values": {"filled_shells": {"Ni 3d": {"electrons_per_atom": 8.8, "centre_eV": -1.88, "lower_mark_eV": -4.1, "upper_mark_eV": -0.6}, "Pt 5d": {"electrons_per_atom": 9.1, "centre_eV": -3.25, "lower_mark_eV": -5.6, "upper_mark_eV": -0.9}, "Ag 4d": {"electrons_per_atom": 9.9, "centre_eV": -4.73, "lower_mark_eV": -6.2, "upper_mark_eV": -3.1}}, "states_at_the_fermi_level_per_eV_per_atom": 0.65, "mean_states_per_eV_per_atom_in_ranges_from_the_fermi_level": {"−1.5 to 0 eV": 1.11, "−0.3 to 0 eV": 0.67, "0 to 0.3 eV": 0.82, "0 to 1.5 eV": 0.41}, "shares_at_the_fermi_level_percent": {"Ni 3d": 51, "Pt 5d": 25, "Ag 4d": 4, "the rest": 20}, "states_at_the_fermi_level_per_eV_per_atom_of_its_element": {"Ni 3d": 1.34, "Pt 5d": 0.67, "Ag 4d": 0.051}}, "ground_state": {"method": "r²SCAN", "program": "our DFT code", "energy_above_hull_meV_per_atom": 103, "magnetic_order": "antiferromagnetic", "kind_of_order_is_decided_in_this_method": false}, "notes_on_the_results": {"notes": ["Within 1.5 eV of the Fermi level the density of states, per eV and atom and averaged over about 0.1 eV, is highest (1.56) at −1.00 eV. Within 1.5 eV of the Fermi level it is lowest (0.24) at +1.30 eV.", "The remaining notes are on the crystal's structure and ground state.", "The magnetic order is undecided, since the lowest states are too close to rank with confidence."]}, "run_times": {"this_property": ["Our DFT code, r²SCAN single point with density of states (16 atoms, 507 k-points, 1,587-point k-mesh for the density of states, spin-polarised): 2.1 min on 16 vCPUs (AMD EPYC)."]}}